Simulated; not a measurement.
{"formula": "AgIn2S4", "space_group": "Fd-3m", "property": "optical response and colour of a metal", "method": {"name": "r²SCAN", "program": "dft", "known_error": "In our tests on 21 metals, its reflectance near 633 nm missed the measured one by 4 percentage points in the median, but by 19 to 28 in copper, TiN and AuAl₂, and in an earlier test by 38 in VN."}, "notes": ["The spectrum is that of independent particles, without local fields or spin–orbit coupling. The free electrons' damping isn't calculated, but taken as 0.1 eV. The transitions between bands are smeared by 0.1 eV, and their lifetimes, which would smooth peaks and dips, are left out.", "A reflectance is a flat surface's at normal incidence, and the colour is that of its mirror reflection in daylight. They and ε are means over polarisations. The film is free-standing and has that mean ε, and the sunlight is AM1.5G. The sphere is far smaller than the wavelength, and a value for a range is a mean over photon energy.", "The lowest plasmon is taken as the first energy at which ε₁ rises through zero with an ε₂ under 2, or under 5 if that zero is sharp. The strongest peak of energy loss can lie far higher."], "structure": {"origin_choice": 2, "cell": {"a": 10.816}, "sites": [["Ag", "8a", 0.125, 0.125, 0.125], ["In", "16d", 0.5, 0.5, 0.5], ["S", "32e", 0.2576, 0.2576, 0.2576]], "relaxed_in": "r²SCAN", "starting_structure": "a calculated one from the Alexandria database"}, "values": {"unscreened_plasma_energy_of_free_electrons_eV": 1.99, "lowest_plasmon_eV": 1.47, "interband_onset_eV": null, "width_of_clear_window_above_plasmon_eV": 0.28, "reflectance_percent": {"450 nm": 17, "550 nm": 12, "633 nm": 11, "650 nm": 11}, "permittivity_at_633_nm": {"ε1": 3.3, "ε2": 1.5}, "interband_ε2": {"0.5 eV": 15, "0.75 eV": 4.9, "1 eV": 3.7, "1.25 eV": 3.4, "1.5 eV": 0.82, "2 eV": 1.4, "3 eV": 1.2, "5 eV": 10}, "colour_CIELAB": {"L*": 41, "a*": 0, "b*": -12, "C*": 12}, "sunlight_absorbed_by_an_opaque_piece_percent": 71, "daylight_through_a_10_nm_film_percent": 88, "absorption_of_a_small_sphere_in_water_um2_per_um3": {"400 to 700 nm": 3.9, "700 to 1350 nm": 20}, "mean_interband_ε2_from_800_to_2500_nm": 4.5}, "ground_state": {"method": "r²SCAN", "program": "dft", "energy_above_hull_meV_per_atom": 96, "magnetic_order": "none"}, "notes_on_the_results": {"notes": ["With the transitions between bands, the lowest plasmon lies at 1.47 eV, where the mean ε₁ rises through zero and ε₂, with the free electrons' part, is 1.0.", "Up to 8 eV, the mean ε₂ of the transitions between bands has local peaks of 1.4 at 1.9 eV, 10 at 5.1 eV and 9.7 at 6.4 eV. It is already over 1 at 0.3 eV, the lowest energy that is looked at, so no onset is given. But it falls under 1 higher up. Counting only energies below 5 eV, it stays there longest from 2.11 eV, and that stretch ends at 2.85 eV. It stays under 1 from the plasmon up to 1.74 eV, which is a clear window of 0.28 eV.", "Between 0.5 and 5 eV, a small sphere of it in water absorbs with its most prominent peak at 1.32 eV, where its cross-section for each volume is 47 μm² per μm³ and ε is −2.2 + 2.3i. The sphere's plasmon needs ε₁ near −3.5 and a small ε₂."]}, "run_times": {"this_property": ["r²SCAN single point with independent-particle optics (14 atoms, 6×6×6 k-mesh, 159 bands, k·p interpolation between the k-points): 54 s on 4 vCPUs (AMD EPYC)."]}}